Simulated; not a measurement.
{"formula": "LaAuS2", "space_group": "P2_1/m", "property": "band gap", "method": {"name": "HSE06, without phonons or spin–orbit coupling, but for the values that name the coupling", "program": "dft", "known_error": "In our tests on 150 semiconductors to which it gave 1 to 4 eV, HSE06 missed the measured gap by 0.3 eV on average, and was up to about 1 eV too narrow in ionic ones."}, "notes": ["The change that spin–orbit coupling makes to the gap is from HSE06 made self-consistent with it.", "In our tests on 16 gaps under 4 eV, HSE06 with the coupling was 0.2 eV narrower than measured on average, and it can be 1 eV narrower in an ionic crystal.", "Coordinates of k are in the reciprocal axes of the conventional cell."], "caution": "The crystal's structure or ground state is in some doubt; see the notes after the results.", "values": {"band_gap_eV": 1.73, "gap_type": "indirect", "valence_top_at": "zone-boundary point k = (0.5, 0, 0.5)", "conduction_bottom_at": "Γ", "least_direct_gap_eV": 2.06, "least_direct_gap_at": "Γ", "band_gap_with_spin_orbit_eV": 1.63, "least_direct_gap_with_spin_orbit_eV": 1.95}, "structure": {"cell": {"a": 4.414, "b": 5.676, "c": 8.832, "beta": 88.1}, "sites": [["La", "2e", 0.2339, 0.25, 0.6387], ["Au", "2a", 0, 0, 0], ["S", "2e", 0.7539, 0.25, 0.4249], ["S", "2e", 0.7172, 0.25, 0.8525]], "relaxed_in": "r²SCAN+rVV10", "starting_structure": "a calculated one from the Alexandria database"}, "ground_state": {"method": "r²SCAN+rVV10", "program": "dft", "energy_above_hull_meV_per_atom": 140, "band_gap_eV": 1.27, "band_gap_with_spin_orbit_eV": 1.18, "magnetic_order": "none"}, "notes_on_the_results": {"notes": ["The remaining notes are on the crystal's structure and ground state.", "The crystal's relaxation moved far from the starting structure.", "Another structure of this formula, one from Alexandria in space group Pnnm, lies 82 meV per atom below the crystal."]}, "run_times": {"this_property": ["HSE06 single point with band energies, 2 runs (8 atoms): 14 s (16 k-points, bands at 1 k-point) and 18 s (72 k-points, bands at 3 k-points) on 16 vCPUs (Intel Xeon).", "HSE06+SOC single point with band energies (8 atoms, 16 k-points, bands at 1 k-point): 39 s on 16 vCPUs (Intel Xeon).", "Together these used 19 vCPU-minutes."]}}